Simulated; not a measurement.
{"formula": "Sn4AsSeS2", "space_group": "P2/m", "property": "plasma frequency and Fermi velocity", "method": {"name": "r²SCAN+rVV10", "program": "The DFT code and BoltzTraP2 26.3.1", "known_error": "In our tests on 28 metals, its plasma frequencies missed the measured ones by 13% in the median and were mostly too high, most of all in the magnets Fe and FeSn, at 1.7 and 2.6 times the measured."}, "notes": ["BoltzTraP2 interpolated the bands from 2194 irreducible k-points. The sums over the Fermi surface are at 300 K, without spin–orbit coupling. The plasma frequency is Drude's, unscreened. All electrons are taken to have one mean free path λ, which isn't calculated. Correlations that make electrons heavier are left out."], "structure": {"cell": {"a": 7.087, "b": 4.097, "c": 7.141, "beta": 109.63}, "sites": [["Sn", "2m", 0.2554, 0, 0.7579], ["Sn", "2n", 0.2495, 0.5, 0.2434], ["As", "1a", 0, 0, 0], ["Se", "1f", 0, 0.5, 0.5], ["S", "1e", 0.5, 0.5, 0], ["S", "1g", 0.5, 0, 0.5]], "relaxed_in": "r²SCAN+rVV10", "starting_structure": "a calculated one from the Alexandria database"}, "values": {"plasma_frequency_eV": 4.34, "rms_fermi_velocity_1e5_m_per_s": 7.58, "resistivity_times_mean_free_path_1e-16_ohm_m2": 21.0, "lowest_plasma_frequency_eV": 3.97, "highest_plasma_frequency_eV": 4.55, "resistivity_times_mean_free_path_along_best_axis_1e-16_ohm_m2": 18.9, "resistivity_times_mean_free_path_along_worst_axis_1e-16_ohm_m2": 25.2}, "ground_state": {"method": "r²SCAN+rVV10", "program": "dft", "energy_above_hull_meV_per_atom": 90, "magnetic_order": "none"}, "notes_on_the_results": {"notes": ["The plasma frequency is 4.55 eV along b, 4.47 along [101] and 3.97 along [10−1], with a root mean square of 4.34. On their own k-mesh, these sums have 0.31 states per eV and atom at the Fermi level.", "The resistivity times λ is 18.9 × 10⁻¹⁶ Ω m² along b, 19.8 along [101] and 25.2 along [10−1], with a harmonic mean of 21.0."]}, "run_times": {"this_property": ["r²SCAN+rVV10 single point with band energies, 7 runs (8 atoms, 240 k-points): from 8 s (bands at 113 k-points) to 40 s (bands at 2,194 k-points) on 16 vCPUs (AMD EPYC), summing to 1.9 min.", "BoltzTraP2, band interpolation and Boltzmann transport, 4 runs (8 atoms, 3 bands): from 6 s (113 irreducible k-points) to 27 s (2,194 irreducible k-points) on 4 vCPUs (AMD EPYC), summing to 46 s.", "Together these used 33 vCPU-minutes."]}}